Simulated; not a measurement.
{"title": "an adsorbed RuCl₂ taking Cl from the terrace, and leaving as RuCl₃, on Ru(0001) with 6 Cl on the cell's terrace", "sort": "a metal adatom's uptake of a ligand, and its desorption", "process": "chemical etching, by neutral molecules or atoms in a vacuum, with no ions, light or solvent", "equation": "*RuCl₂ + *Cl → RuCl₃(g)", "notation": "A star marks an atom or group that is bound to the metal, and (g) one molecule in the gas. The adatom is written with every ligand that touches it, whether or not that also touches the terrace.", "surface": "Ru(0001), with one Ru adatom as *RuCl₂, and 6 further Cl on the terrace in each cell (6.0 per nm²). A learned potential relaxed 240 arrangements, and DFT 3 of the lowest that have just those ligands on the adatom, a further Cl near it and a whole terrace. The lowest that kept those ligands and the terrace in DFT is used, and another form may be lower.", "series": [{"series": "A metal's adatom takes a ligand from the terrace and desorbs (the element that it takes: Cl; the atoms of that element that it already has: 2; its other ligands, which are O atoms: 0; the atoms of that element on the cell's terrace: 6)", "what_changes": "the metal and its face", "here": "Ru on Ru(0001)"}, {"series": "A metal's adatom takes a ligand from the terrace and desorbs (the metal and its face: Ru on Ru(0001); the element that it takes: Cl; its other ligands, which are O atoms: 0; the atoms of that element on the cell's terrace: 6)", "what_changes": "the atoms of that element that it already has", "here": 2}, {"series": "A metal's adatom takes a ligand from the terrace and desorbs (the metal and its face: Ru on Ru(0001); the element that it takes: Cl; the atoms of that element that it already has: 2; the atoms of that element on the cell's terrace: 6)", "what_changes": "its other ligands, which are O atoms", "here": 0}, {"series": "A metal's adatom takes a ligand from the terrace and desorbs (the metal and its face: Ru on Ru(0001); the element that it takes: Cl; the atoms of that element that it already has: 2; its other ligands, which are O atoms: 0)", "what_changes": "the atoms of that element on the cell's terrace", "here": 6}], "method": {"slab": "The slab was cut from the bulk crystal, with 4 atomic layers. The lowest 2 are held at the bulk's places. For this record DFT relaxed all but the 32 held atoms of the slab's 73 (Ru₆₅Cl₈), in a periodic cell of 10.79 by 10.79 Å at 120° (1.01 nm²) that is 22.5 Å high.", "dft": "Plane-wave PAW DFT, with a cutoff of 510 eV (around which the plane waves fade out), a 3×3 mesh of k-points shifted from Γ by 0.5 and 0.5 of a step, Gaussian smearing of 0.2 eV and a dipole correction. Each gas is one molecule in a box, at the same cutoff. Structures were converged on r²SCAN+rVV10's own forces, to 0.03 eV/Å unless a doubt says otherwise, by our optimiser, in which a learned potential only chooses the next point. Each energy is then a single point with a search for lower electronic states, magnetic ones included. The values in rev-vdW-DF2 and RPBE are such single points on r²SCAN+rVV10's structures, and not those methods' own minima or saddles. RPBE has no dispersion term, so can put a state that dispersion binds, as it does a large adsorbed molecule, far too high.", "search": "Paths were searched with the potential PET-MAD (PET-MAD-S 1.6, learned from r²SCAN without spin), with D3(BJ) added. From 8 choices of reacting atoms it relaxed 409 poses with the bonds half made, tried to climb from 41 of them to saddles, and drove the bonds from 40 other starts, and found 40 paths, repeats included. The choices were of these sorts: with Cl pulled along the terrace; with Cl pulled off the terrace. 6 of the lowest paths were then tried in DFT. The record gives the lowest, preferring those without side reactions. Each saddle has a negative curvature in DFT, and was followed down on both sides. A lower path, or another reaction altogether, may exist. Beside those counts, a second search from 60 new starts, with another learned potential, offered DFT one further path. Lastly, a learned potential tried 15 hops, turns and uptakes, in search of a lower route, with any minima that the terrace's symmetry or an exchange of like atoms relates taken as one. That gave none.", "zero_point_terms": "They are harmonic, from the vibrations of 7 atoms at and around the reacting bonds, with all the others held.", "warnings": "The optimiser's points go through the program's interface for dynamics, which can warn of a trajectory's energy whenever the search jumps to an unrelated structure. A real change of electronic state at a given structure shows against its single point, and is then listed as a doubt."}, "known_errors": ["This sort of step hasn't been checked against measurements. In a related check of 14 measured bonds of H, O, Cl and I atoms to metals, r²SCAN+rVV10 overbound by a mean 12% (28% in the four with a halogen), where RPBE erred by 5%.", "In 25 such steps whose site and path were searched again, from other seeds and harder, the barrier moved by a mean 0.09 eV (16%). It fell by 0.1 to 0.2 eV in four, and rose by 0.1 to 0.5 eV in six. ", "Energies are electronic ones, extrapolated to no smearing, with no zero-point, thermal or entropy terms and no spin–orbit coupling. They hold for this slab and coverage, and the slab's size wasn't varied for this case.", "The adatom stands for one that a step edge, an ion or earlier etching has supplied, and the cost of making it isn't included. Real metals often etch through a thicker reacted layer, or as dimers and trimers, which weren't calculated."], "doubts": ["The leaving molecule has an open shell, for which semilocal DFT without spin–orbit coupling is less sure. That bears only on the energies to the gas."], "reacting_bonds": {"mechanism_searched": "The adatom binds one more Cl, which may also stay bound to the terrace. The path ends at the adsorbed RuCl₃, if that has a minimum, and the desorption is then given only as an energy.", "bonds_to_form": ["Ru65–Cl68"], "bonds_free_to_break_or_stay": ["Ru64–Cl68"]}, "outcome": "One saddle was found on the path. The step's largest rise is from the surface before the step to the products apart. The path's end is barely a minimum, and would hardly last. At the barrier's saddle another adsorbed Cl moves most. At the path's end the new ligand is on 1 terrace atom.", "values": [{"quantity": "barrier", "definition": "The energy of the saddle less that of the surface before the step.", "eV": {"r²SCAN+rVV10": 0.11, "rev-vdW-DF2": 0.1, "RPBE": 0.14}, "agreement": "The slab's 2 methods with dispersion span 0.01 eV, or 9% of r²SCAN+rVV10's value.", "zero_point_term_to_add_eV": {"r²SCAN+rVV10": -0.01}}, {"quantity": "reverse barrier", "definition": "The energy of the saddle less that of the path's end.", "eV": {"r²SCAN+rVV10": 0.02, "rev-vdW-DF2": 0.02, "RPBE": 0.03}, "agreement": "The slab's 2 methods with dispersion span 0.00 eV.", "zero_point_term_to_add_eV": {"r²SCAN+rVV10": -0.01}}, {"quantity": "largest rise", "definition": "Each method's own largest rise from one state to a later one, between the reactants and the products, among the states that it calculated. In r²SCAN+rVV10 it's from the surface before the step to the products apart.", "eV": {"r²SCAN+rVV10": 4.41, "rev-vdW-DF2": 4.43, "RPBE": 2.14}, "agreement": "The slab's 2 methods with dispersion span 0.02 eV, or 0% of r²SCAN+rVV10's value.", "zero_point_term_to_add_eV": {"r²SCAN+rVV10": -0.04}}, {"quantity": "reaction energy", "definition": "The energy of the products apart less that of the surface before the step. It's negative where the step releases energy. The surface after is the lowest of 3 relaxed forms.", "eV": {"r²SCAN+rVV10": 4.41, "rev-vdW-DF2": 4.43, "RPBE": 2.14}, "agreement": "The slab's 2 methods with dispersion agree on the sign, and span 0.02 eV, or 0% of r²SCAN+rVV10's value. RPBE, without dispersion, has the same sign as r²SCAN+rVV10.", "zero_point_term_to_add_eV": {"r²SCAN+rVV10": -0.04}}, {"quantity": "reaction energy before anything leaves", "definition": "The energy of the path's end less that of the surface before the step. The path's end may not be the adsorbed product's lowest form.", "eV": {"r²SCAN+rVV10": 0.09, "rev-vdW-DF2": 0.08, "RPBE": 0.11}, "agreement": "The slab's 2 methods with dispersion agree on the sign, and span 0.01 eV. RPBE, without dispersion, has the same sign as r²SCAN+rVV10.", "zero_point_term_to_add_eV": {"r²SCAN+rVV10": -0.01}}, {"quantity": "desorption energy of what leaves", "definition": "The energy of the products apart less that of the path's end. It includes the surface's relaxation afterwards, and no barrier to it was searched for. The path's end may not be the adsorbed product's lowest form.", "eV": {"r²SCAN+rVV10": 4.32, "rev-vdW-DF2": 4.35, "RPBE": 2.04}, "agreement": "The slab's 2 methods with dispersion agree on the sign, and span 0.03 eV, or 1% of r²SCAN+rVV10's value. RPBE, without dispersion, has the same sign as r²SCAN+rVV10.", "zero_point_term_to_add_eV": {"r²SCAN+rVV10": -0.04}}, {"quantity": "reaction energy to the lowest adsorbed product found", "definition": "The energy of the lowest adsorbed product of a separate search, to which no path was calculated, less that of the surface before the step. In it the adatom is on 3 terrace atoms, and has Cl at 2.29 Å (clear of the terrace), Cl at 2.34 Å (on 1 terrace atom) and Cl at 2.40 Å (on 1 terrace atom).", "eV": {"r²SCAN+rVV10": -0.17, "rev-vdW-DF2": -0.21, "RPBE": -0.5}, "agreement": "The slab's 2 methods with dispersion agree on the sign, and span 0.04 eV, or 24% of r²SCAN+rVV10's value. RPBE, without dispersion, has the same sign as r²SCAN+rVV10."}, {"quantity": "desorption energy from the lowest adsorbed product found", "definition": "The energy of the products apart less that of this adsorbed product. No barrier to it was searched for.", "eV": {"r²SCAN+rVV10": 4.58, "rev-vdW-DF2": 4.64, "RPBE": 2.64}, "agreement": "The slab's 2 methods with dispersion agree on the sign, and span 0.06 eV, or 1% of r²SCAN+rVV10's value. RPBE, without dispersion, has the same sign as r²SCAN+rVV10."}], "notes": ["In the surface after the step the other adsorbed Cl atoms are in the lowest arrangement that was relaxed for this record, so the energies to the gas include their rearranging.", "No rate is given, since the barrier or the vibrations that were calculated don't support one."], "states": {"about": "All of these are r²SCAN+rVV10's, unless a key names another method. An atom's number is its place in the cell, and a bonded neighbour is any atom within about 1.3 times the sum of the covalent radii, which at a saddle can be a mere contact. Energies count from the surface before the step, with any arriving gas far away. An imaginary wavenumber is from DFT's curvature along a direction that the optimiser's model gave, so its size is a lower limit. Atoms' moments are Hirshfeld's. Where a molecule has no bound empty level, its LUMO is a state of its box. A d band's centre is taken from 10 eV below the Fermi level to 5 eV above. The dipole is the whole cell's, and is positive where its positive end is on top.", "in_order": [{"state": "the surface before the step", "is": "a minimum", "energy_eV": 0.0, "lengths_Å": {"Ru65–Cl68": 3.11, "Ru64–Cl68": 2.43}, "bonded_neighbours_Å": {"Ru64": "Cl68 2.43, 9 Ru at 2.53 to 2.73", "Ru65": "Ru54 2.25, Ru59 2.45, Ru58 2.90, Ru55 3.04, Cl66 2.31, Cl67 2.33", "Cl68": "Ru64 2.43, Ru59 2.44"}, "bader_charges_e": {"Ru64": 0.16, "Ru65": 0.49, "Cl68": -0.46}, "work_function_eV": 5.46, "d_band_centres_from_the_fermi_level_eV": {"Ru64": -1.9, "Ru65": -1.72}, "dipole_e_Å": -0.21}, {"state": "the path's start", "is": "a minimum", "energy_eV": 0.0, "lengths_Å": {"Ru65–Cl68": 3.12, "Ru64–Cl68": 2.42}}, {"state": "the saddle", "is": "a saddle", "energy_eV": 0.11, "lengths_Å": {"Ru65–Cl68": 2.76, "Ru64–Cl68": 2.66}, "angles_deg": {"Ru64–Cl68–Ru65": 118}, "imaginary_wavenumber_per_cm": 47, "bonded_neighbours_Å": {"Ru64": "9 Ru at 2.57 to 2.74, Cl68 2.66, Cl69 2.76", "Ru65": "Ru54 2.25, Ru59 2.48, Ru58 2.92, Ru55 3.04, Cl66 2.32, Cl67 2.34, Cl68 2.76", "Cl68": "Ru59 2.38, Ru64 2.66, Ru65 2.76"}, "bader_charges_e": {"Ru64": 0.18, "Ru65": 0.51, "Cl68": -0.47}, "work_function_eV": 5.39, "dipole_e_Å": -0.16, "other_bonds_since_the_reactants": "Ru64–Cl69 formed"}, {"state": "the path's end", "is": "a minimum", "energy_eV": 0.09, "lengths_Å": {"Ru65–Cl68": 2.56, "Ru64–Cl68": 2.94}, "bonded_neighbours_Å": {"Ru64": "Cl69 2.55, 9 Ru at 2.56 to 2.76", "Ru65": "Ru54 2.25, Ru59 2.51, Ru58 2.94, Ru55 3.06, Cl66 2.33, Cl67 2.35, Cl68 2.56", "Cl68": "Ru59 2.38, Ru65 2.56"}, "bader_charges_e": {"Ru64": 0.17, "Ru65": 0.55, "Cl68": -0.47}, "work_function_eV": 5.38, "dipole_e_Å": -0.16, "other_bonds_since_the_reactants": "Ru64–Cl69 formed"}, {"state": "the surface after the step", "is": "a minimum", "bonded_neighbours_Å": {"Ru64": "9 Ru at 2.55 to 2.74, Cl71 2.56"}, "bader_charges_e": {"Ru64": 0.14}, "work_function_eV": 5.11, "dipole_e_Å": 0.0}, {"state": "the leaving gas", "is": "a molecule of RuCl₃", "lengths_Å": {"Ru65–Cl68": 2.17}, "bonded_neighbours_Å": {"Ru65": "Cl68 2.17, Cl66 2.21, Cl67 2.21", "Cl68": "Ru65 2.17"}, "bader_charges_e": {"Ru65": 1.16, "Cl68": -0.32}, "moments_muB": {"molecule": 3.0, "Ru65": 2.24, "Cl68": 0.26, "Cl66": 0.25, "Cl67": 0.25}, "homo_lumo_gap_eV": {"r²SCAN+rVV10": 1.28}}]}, "structures": {"about": "Positions in Å of the reacting groups and the atoms that hold them, with the vacuum along +z. The minima and saddles are r²SCAN+rVV10's. The slab is periodic in its plane, so two bonded atoms may be printed a cell apart.", "the path's start": "Ru54 2.59 3.00 12.34; Ru55 1.33 5.46 12.37; Ru58 5.42 3.10 12.38; Ru59 4.10 5.60 12.41; Ru64 5.39 7.77 12.27; Ru65 3.36 4.06 14.17; Cl66 5.36 3.09 14.78; Cl67 1.48 5.29 14.78; Cl68 4.79 6.82 14.42", "the saddle": "Ru54 2.58 3.00 12.35; Ru55 1.33 5.46 12.37; Ru58 5.41 3.10 12.38; Ru59 4.08 5.60 12.37; Ru64 5.41 7.79 12.34; Ru65 3.34 4.07 14.18; Cl66 5.32 3.04 14.77; Cl67 1.41 5.24 14.78; Cl68 4.61 6.49 14.51", "the path's end": "Ru54 2.59 3.01 12.36; Ru55 1.33 5.45 12.37; Ru58 5.41 3.10 12.38; Ru59 4.08 5.60 12.39; Ru64 5.43 7.82 12.31; Ru65 3.32 4.05 14.22; Cl66 5.31 2.97 14.76; Cl67 1.35 5.20 14.77; Cl68 4.51 6.28 14.64"}, "run_times": ["search for an adatom's site with the learned potential PET-MAD and D3(BJ), 2 runs (73 atoms): 319 to 760 s each on 16 vCPUs (AMD EPYC, Intel Xeon).", "r²SCAN+rVV10 relaxation, with the learned potential PET-MAD choosing the steps, 11 runs (69 to 73 atoms): 104 to 796 s each on 16 vCPUs (AMD EPYC, AMD EPYC 9755, Intel Xeon).", "r²SCAN+rVV10 single point, with a search for lower electronic states, 14 runs (69 to 73 atoms): 452 to 1,665 s each on 16 vCPUs (AMD EPYC, AMD EPYC 9755, Intel Xeon).", "r²SCAN+rVV10 relaxations of a molecule in the DFT code, from several shapes and spins (4 atoms): 2,438 s on 8 vCPUs (AMD EPYC).", "starts for a second search with the learned potential PET-MAD and D3(BJ), 2 runs (73 atoms): 203 to 290 s each on 8 vCPUs (AMD EPYC).", "searches for saddles and their ends with a learned potential, and not DFT, 6 runs (73 atoms): 1 to 39 s each on one shared H100.", "single points on a second search's paths with the learned potential PET-MAD and D3(BJ), 2 runs (73 atoms): 68 to 126 s each on 4 vCPUs (AMD EPYC, Intel Xeon).", "search for the step's paths with the learned potential PET-MAD and D3(BJ), 2 runs (73 atoms): 1,709 to 2,306 s each on 16 vCPUs (AMD EPYC, Intel Xeon).", "r²SCAN+rVV10 search for saddles and their ends in the DFT code, with the learned potential PET-MAD choosing the steps (73 atoms): 1,926 s on 16 vCPUs (AMD EPYC).", "relaxations with the learned potential PET-MAD and D3(BJ) (69 atoms): 463 s on 8 vCPUs (AMD EPYC).", "r²SCAN+rVV10 relaxation of a molecule in the DFT code, with the learned potential PET-MAD choosing the steps, 3 runs (4 atoms): 105 to 1,251 s each on 8 vCPUs (AMD EPYC, Intel Xeon).", "r²SCAN+rVV10 single point of a molecule in the DFT code, with a search for lower electronic states, 2 runs (4 atoms): 47 to 140 s each on 8 vCPUs (AMD EPYC, Intel Xeon).", "rev-vdW-DF2 single point of a molecule in the DFT code, with a search for lower electronic states (4 atoms): 31 s on 8 vCPUs (AMD EPYC).", "RPBE single point of a molecule in the DFT code, with a search for lower electronic states (4 atoms): 25 s on 8 vCPUs (AMD EPYC).", "rev-vdW-DF2 single point, with a search for lower electronic states, 2 runs (73 atoms): 214 to 325 s each on 16 vCPUs (AMD EPYC, Intel Xeon).", "RPBE single point, with a search for lower electronic states, 2 runs (73 atoms): 319 to 341 s each on 16 vCPUs (Intel Xeon).", "rev-vdW-DF2 single points on 3 structures in the DFT code, with a search for lower electronic states (73 atoms): 577 s on 16 vCPUs (AMD EPYC).", "RPBE single points on 3 structures in the DFT code, with a search for lower electronic states (73 atoms): 635 s on 16 vCPUs (AMD EPYC).", "r²SCAN+rVV10 force constants by finite differences in the DFT code, 4 runs (69 to 73 atoms): 583 to 1,509 s each on 16 vCPUs (AMD EPYC, Intel Xeon).", "r²SCAN+rVV10 force constants by finite differences in the DFT code (4 atoms): 166 s on 8 vCPUs (AMD EPYC).", "relaxations with a learned potential, and not DFT (73 atoms): 1 s on one shared H100."]}